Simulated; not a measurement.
{"formula": "Mg2Cd3TeS4", "space_group": "I-4m2", "property": "point defect", "of": {"defect": "Mg vacancy"}, "method": {"name": "DD-RSH-CAM supercell at one k-point, with the atoms held where r²SCAN+rVV10 left them after a search in PBEsol, and corrected for its size", "program": "VASP 6.6.1, with our DFT code for the band gap and the permittivities, and pydefect 0.10.1 for the correction"}, "notes": ["Charges from +2 to −2 were calculated, in a supercell of 90 atoms whose images lie 12.6 Å apart. There, at one mean-value k-point, away from Γ, VASP relaxed 25 defect structures with PBEsol, and then, with r²SCAN+rVV10, the best at each charge that the defect held. A relaxation stops, often at its first step in the second functional, once it is predicted to gain under 4 meV more in the first or 8 meV in the second, and that gain is counted. One that runs out of steps may have up to 50 meV left. The size correction (after Kumagai and Oba) uses a static permittivity of 8.2 to 8.3 by axis.", "The remaining notes are on the crystal's structure and ground state.", "The gap in r²SCAN+rVV10 is typically 20 to 30% too narrow, by our tests."], "caution": "Some of these results are doubtful; see the notes after them.", "structure": {"cell": {"a": 4.211, "c": 28.906}, "sites": [["Mg", "4e", 0, 0, 0.4066], ["Cd", "2a", 0, 0, 0], ["Cd", "4e", 0, 0, 0.1875], ["Te", "2c", 0, 0.5, 0.25], ["S", "4f", 0, 0.5, 0.0495], ["S", "4f", 0, 0.5, 0.6375]], "relaxed_in": "r²SCAN+rVV10", "starting_structure": "a calculated one, made by putting other elements into a structure from the Materials Project or the Crystallography Open Database and relaxing it with the learned potential PET-OMat"}, "values": {"host_band_gap_eV": 2.31, "stable_charges": [2, 0, -2], "further_charges_may_be_stable": true, "transition_levels": [{"charges": "+2/0", "above_valence_band_eV": 0.17, "below_conduction_band_eV": 2.14}, {"charges": "0/-2", "above_valence_band_eV": 0.61, "below_conduction_band_eV": 1.7}]}, "ground_state": {"method": "r²SCAN+rVV10", "program": "our DFT code", "energy_above_hull_meV_per_atom": 51, "magnetic_order": "none"}, "notes_on_the_results": {"notes": ["VASP then ran DD-RSH-CAM on five of the defect's structures and on the perfect cell, with the atoms held. Those are the states that were stable in r²SCAN or might become so, and the hybrid hasn't tested any other charge. The valence-band top is the perfect cell's highest level, moved by r²SCAN's step from its k-point to the true top, and the gap of 2.3 eV is DD-RSH-CAM's by our DFT code. These values leave out spin–orbit coupling, which narrows the ground state's gap by 0.09 eV. DD-RSH-CAM's share of exact exchange falls from 100% at short range to 19% at long range, which is the inverse of the crystal's electronic permittivity, and is half way between at 0.4 Å.", "As the Fermi level rises through the gap, the defect's charge goes from +2 to 0, then −2. (+2/0) lies 0.17 eV above the valence-band top and 2.14 eV below the conduction-band bottom. It takes more than one electron at once (negative U), and there the charge +1 lies 0.48 eV higher. (0/−2) lies 0.61 eV above the valence-band top and 1.70 eV below the conduction-band bottom. It takes more than one electron at once (negative U), and there the charge −1 lies 0.17 eV higher.", "Counting from the valence-band top, the study from r²SCAN+rVV10's energies, in HSE06's gap of 1.8 eV, has (0/−1) not settled; (−1/−2) at 0.54 eV. That puts (−1/−2) 1.23 eV below HSE06's conduction-band bottom. That study's energy at a charge of −1 isn't plain r²SCAN's, whose self-interaction tends to spread a carrier. The trapped hole's energy is taken from its orbital, as calculated in the same structure without that carrier.", "At a charge of −2, its 4 nearest S (at first 2.46 Å away) move about 0.05 Å inwards. At a charge of 0, one S atom nearby moves 1.0 Å, and then has 1 S at 2.11 Å, while one other S atom moves 0.9 Å. At a charge of +2, one S atom nearby moves 3.1 Å, into the empty site, and then has 3 S at 2.16 to 2.49 Å.", "With self-interaction taken out, the study in r²SCAN traps a hole 0.54 eV from the valence-band top, at a charge of −1. Methods can differ by half an eV or more on such a carrier, even on one structure.", "At a charge of 0 or above, the vacancy's holes can bond the anions around it in many ways. So further starting structures brought those anions together, or moved one towards the empty site. The most promising new structures, if any, were also relaxed in r²SCAN+rVV10, and count where it finds them clearly lower. A still lower one isn't ruled out. That near the valence-band top, and at so high a charge, (+2/0) may not lie in the gap at all, given the error of the correction for the cell's size.", "At a charge of +2 it has in effect become S on Mg's site beside a vacancy of S. No barrier to that change was calculated, so a plain vacancy may persist, with other levels. Only the nearest neighbours are listed, so longer bonds may be left out.", "The study in r²SCAN has these doubts, which the hybrid hasn't tested. With the Fermi level at the valence-band top, Cd on Mg's site and a distant vacancy of Cd together cost 1.1 eV less, so there this vacancy may turn into such a pair."], "on_the_method": {"known_error": "This sort of defect wasn't checked systematically, but donors' levels deeper than 0.1 eV were 0.4 eV from measured ones on average, and anion vacancies' 0.2 eV."}}, "run_times": {"this_property": ["Our DFT code, r²SCAN DFPT permittivity and Born charges with their ground state (10 atoms, 128 k-points, further k-points of its own for the field's response): 3.4 min on 4 vCPUs (Intel Xeon Platinum 8488C).", "Our DFT code, RPA@r²SCAN dielectric matrix at one q-point with its ground state (10 atoms, 9 k-points, 1,069 empty bands, 150 eV screening cutoff): 57 s on 16 vCPUs (AMD EPYC).", "Our DFT code, DD-RSH-CAM single point (10 atoms, 81 k-points): 75 s on 16 vCPUs (AMD EPYC).", "Our DFT code, DD-RSH-CAM's screened stand-in single point with band energies (10 atoms, 81 k-points, bands at 1 k-point): 1.7 min on 16 vCPUs (AMD EPYC).", "Our DFT code, r²SCAN single point, 2 runs (10 atoms): 8 s (49 k-points) and 33 s (243 k-points) on 4 vCPUs (Intel Xeon).", "Our DFT code, r²SCAN single point with band energies, 2 runs (10 atoms, 49 k-points): 5 s (bands at 8 k-points) and 15 s (bands at 34 k-points) on 4 vCPUs (AMD EPYC).", "Our DFT code, HSE06 single point with band energies (10 atoms, 81 k-points, bands at 1 k-point): 97 s on 16 vCPUs (AMD EPYC).", "Our DFT code, r²SCAN single point with band energies (10 atoms, 81 k-points, bands at 4 k-points): 11 s on 4 vCPUs (AMD EPYC).", "Our DFT code, r²SCAN DFPT Γ-point phonons, permittivity and Born charges with their ground state (10 atoms, 81 k-points, 200-point k-mesh for the density and further k-points of its own for the field's response): 67 s on 16 vCPUs (AMD EPYC).", "pydefect, finite-size charge corrections, 30 runs: 2 to 6 s each on 4 vCPUs, summing to 84 s.", "Its runs, timed or not, include those on the perfect crystal, and the semilocal search for the defect's structures."]}}